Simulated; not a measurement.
{"formula": "Ni4O(PO4)2", "space_group": "P-1", "property": "relaxed structure and formation energy", "method": {"name": "r²SCAN+U (U = 2.4 eV on Ni)", "program": "dft", "known_error": "On oxides and halides with a U in our tests, it missed measured formation enthalpies by 0.03 eV per atom and volumes by 1% on average. Its competing phases and elements may have used any of our builds. Put on one zero, their energies agreed within 0.13 meV per atom in nine of ten, but about one magnetic run in fifty ended in another state."}, "notes": ["The hull is built from a list of measured and predicted phases of these elements, in the same method. Most of those were relaxed by a learned potential and then loosely by DFT, which in a few left the potential's cell as it was.", "The energies of the metals with a U, and of O₂, F₂ and Cl₂, each have a shift that is fitted to measured formation enthalpies.", "A label such as Ni1 counts that element's sites, in the structure's order.", "The formation energy is relative to Ni's fitted energy, black P (measured enthalpies usually start from red P or else from white P, which lies higher) and O₂'s fitted energy.", "Its gap is called direct or indirect in the zone of the magnetic cell, which is twice as large as the crystal's primitive cell and folds its bands.", "In our tests on oxides of divalent Mn or Ni, the gap in r²SCAN with a U was mostly too narrow, by up to 1.8 eV.", "r²SCAN+U can choose the wrong magnetic order, or give one to a crystal that really has none."], "caution": "Some of these results are doubtful; see the notes after them.", "structure": {"cell": {"a": 5.963, "b": 7.556, "c": 8.315, "alpha": 99.71, "beta": 110, "gamma": 104.51}, "sites": [["Ni", "2i", 0.0515, 0.3448, 0.2155], ["Ni", "2i", 0.1467, 0.8911, 0.5841], ["Ni", "2i", 0.4253, 0.8813, 0.0998], ["Ni", "2i", 0.4254, 0.6466, 0.7772], ["P", "2i", 0.1086, 0.273, 0.8403], ["P", "2i", 0.4729, 0.2857, 0.5643], ["O", "2i", -0.0026, 0.1058, 0.6723], ["O", "2i", 0.0556, 0.7504, 0.0499], ["O", "2i", 0.1278, 0.4631, 0.7906], ["O", "2i", 0.2922, 0.8587, 0.8346], ["O", "2i", 0.2054, 0.2837, 0.4492], ["O", "2i", 0.374, 0.2773, 0.9585], ["O", "2i", 0.3663, 0.7171, 0.5463], ["O", "2i", 0.3954, 0.53, 0.2774], ["O", "2i", 0.4569, 0.1157, 0.6432]], "relaxed_in": "r²SCAN+U (U = 2.4 eV on Ni)", "before_relaxation": {"source": "a calculated one from the Materials Project", "space_group": "P-1", "cell": {"a": 6.361, "b": 7.651, "c": 8.053, "alpha": 98.14, "beta": 112.31, "gamma": 101.74}, "sites": [["Ni", "2i", 0.0777, 0.381, 0.233], ["Ni", "2i", 0.1696, 0.8992, 0.5938], ["Ni", "2i", 0.3621, 0.8295, 0.0628], ["Ni", "2i", 0.3972, 0.6106, 0.7626], ["P", "2i", 0.1186, 0.2411, 0.8536], ["P", "2i", 0.4819, 0.2799, 0.5747], ["O", "2i", 0.0094, 0.0897, 0.6726], ["O", "2i", 0.0307, 0.7806, 0.0325], ["O", "2i", 0.1442, 0.4358, 0.8154], ["O", "2i", 0.2228, 0.7832, 0.8008], ["O", "2i", 0.2306, 0.2875, 0.4581], ["O", "2i", 0.3658, 0.2229, 0.979], ["O", "2i", 0.3685, 0.7244, 0.538], ["O", "2i", 0.389, 0.5416, 0.262], ["O", "2i", 0.4734, 0.1141, 0.6673]]}}, "values": {"formation_energy_eV_per_atom": -1.854, "energy_above_hull_meV_per_atom": 41, "band_gap_eV": 3.1, "gap_is_direct": true, "least_direct_gap_eV": 3.1, "density_g_per_cm3": 4.47, "volume_Å3_per_atom": 10.91, "magnetic_order": "antiferromagnetic", "kind_of_order_is_decided_in_this_method": true, "net_moment_μB_per_formula_unit": 0.0, "dimensions_of_bonding": 3, "is_polar": false, "nearest_neighbours_Å": {"P–O": 1.53, "Ni–O": 1.99}, "neighbours": {"Ni1, Ni3 and Ni4": "5 O at 1.99 to 2.09 Å", "Ni2": "6 O at 2.01 to 2.17 Å [NiO₆ octahedron, angles 80 to 109°]", "P1 and P2": "4 O at 1.53 to 1.55 Å", "O1, O2, O3, O5, O6, O7, O8 and O9": "1 P at 1.53 to 1.55 Å and 2 Ni at 1.99 to 2.17 Å", "O4": "5 Ni at 2.02 to 2.09 Å"}, "shortest_distances_of_other_pairs_Å": {"Ni–Ni": 2.82}, "lowest_mixture_of_other_formulas": [{"formula": "Ni3(PO4)2", "space_group": "P2_1/c", "share_of_atoms": 0.867, "formation_energy_eV_per_atom": -1.996, "structure_is_from": "the Materials Project"}, {"formula": "NiO", "space_group": "Fm-3m", "share_of_atoms": 0.133, "formation_energy_eV_per_atom": -1.234, "structure_is_from": "the Materials Project"}], "energy_above_that_mixture_meV_per_atom": 41}, "notes_on_the_results": {"notes": ["DFT reaches this structure both by itself and after a learned potential has taken the relaxation's first steps. No distortion of lower symmetry was looked for, except any that an order of spins or orbitals brings, so the crystal may be unstable against one.", "The crystal's relaxation moved far from the starting structure.", "Through their 5 O, Ni1 and Ni4 each share edges with 3 Ni, and corners with 2 Ni (Ni–O–Ni 101 to 162°) and 4 P. Through its 6 O, Ni2 shares edges with 4 Ni, and corners with 1 Ni (Ni–O–Ni 167°) and 5 P. Through its 5 O, Ni3 shares edges with 4 Ni, and corners with 3 Ni (Ni–O–Ni 109 to 167°) and 3 P. Through its 4 O, each P shares corners with 8 Ni.", "No other structure of this formula was found to lie lower.", "Occupations of the d shells' natural orbitals, out of 1 for each spin, with U = 2.4 eV on Ni: Ni1, majority 1.00 × 3, 0.99 × 2 and minority 1.00 × 2, 0.99, 0.15, 0.09; Ni2, majority 1.00 × 4, 0.99 and minority 1.00 × 3, 0.14, 0.10; Ni3, majority 1.00 × 3, 0.99 × 2 and minority 1.00 × 3, 0.16, 0.10; Ni4, majority 1.00 × 3, 0.99 × 2 and minority 1.00 × 2, 0.99, 0.17, 0.09."]}, "run_times": {"relaxation_and_ground_state": ["The learned potential PET-OMat, first guess at the structure, which DFT may not use (30 atoms): 13 s on 4 vCPUs (AMD EPYC).", "r²SCAN+U single point, 73 runs (spin-polarised): from 6 s (30 atoms, 24 k-points, light settings) to 77 s (30 atoms, 36 k-points) on 16 vCPUs, summing to 32 min.", "r²SCAN+U single point (30 atoms, 24 k-points, light settings): 20 s on 4 vCPUs (Intel Xeon).", "r²SCAN+U relaxation, 5 runs (spin-polarised): from 22 s (30 atoms, 24 k-points, 2 steps) to 83 s (30 atoms, 36 k-points, 4 steps) on 16 vCPUs (Intel Xeon), summing to 3.8 min.", "r²SCAN+U search for the lowest filling of the orbitals (30 atoms, 8 k-points, spin-polarised, light settings): 24 min on 4 vCPUs (Intel Xeon).", "r²SCAN+U single point with band energies, 3 runs (60 atoms, 60 k-points, spin-polarised): from 2.0 min (bands at 30 k-points) to 3.0 min (bands at 97 k-points) on 16 vCPUs (Intel Xeon), summing to 7.2 min.", "Together these used 13 vCPU-hours."]}}